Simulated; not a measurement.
{"property": "adsorption energy", "adsorbate": "pyridine", "adsorbate_name": "pyridine", "adsorbate_formula": "C5H5N", "surface": "graphite(0001)", "series": ["Adsorption of pyridine on layered materials, changing the material"], "definition": "The energy of the slab with one adsorbate, less those of the relaxed clean slab and the free adsorbate, so that a negative one means binding. It has no zero-point, thermal or spin–orbit term.", "method": "Plane-wave PAW DFT, with a dipole correction and Gaussian smearing of 0.2 eV, extrapolated to none. r²SCAN+rVV10 relaxed the slabs at a cutoff of 570 eV with a shifted 3×3 mesh. rev-vdW-DF2 and RPBE-D3 are self-consistent single points on those structures, at 510 eV. D3 is the dftd3 library's, with zero damping for RPBE. The free adsorbate is in a box, at Γ with 0.01 eV of smearing, relaxed from a conformer that the learned potential OrbMol chose. The DFT code's cutoffs are the middle of a smooth edge, and its single points have its search for lower electronic states. The slab's runs have no spin.", "slab": "The slab was cut from the bulk crystal, with 3 sheets. The lowest 2 are held. Its cell has 150 C, and one adsorbate on one side, which is 0.77 per nm².", "search": "The learned potential PET-MAD with D3 and another learned potential proposed poses from 240 starts and 60 further moves. DFT took a few steps in 10 trials, and went on to relax 4. The search was for the whole molecule, and didn't look for its reactions, whose products may lie much lower. Starts were put in contact, so a barrier may lie between the gas and a structure here.", "known_errors": "Against 9 measured energies of hydrocarbons, N₂ and CO on graphite or graphene, r²SCAN+rVV10 passed our check. It missed them by 0.01 eV on average (3% of their mean), and changes between like cases by 0.02 eV (7%). The other methods' errors in the energies were 6% in rev-vdW-DF2 and 6% in RPBE-D3. In 76 adsorptions of molecules on silicon and, less often, its oxide and nitride, mostly weak ones, the mean differences from our values corrected to CCSD(T) were 8% (0.05 eV) for r²SCAN+rVV10, 10% for rev-vdW-DF2, 12% for ωB97M-V, 15% for RPBE-D3 and 17% for HSE06-D3. In 70 random cases, two searches that were at least as thorough as this one differed by over 0.05 eV in five (by up to 1.2 eV, or about 50%), and in a sixth only one of them found a minimum with the molecule whole. So a lower structure is missed in a few per cent or more. In 25 cases, 1.3 to 2 times the area moved the energy by 0.02 eV on average (1%), and 0.19 at most. In 27 cases on nine crystalline faces, a slab half as thick again moved it by 0.01 eV on average (1%) and 0.08 at most, but on rutile TiO₂(110) the thickness moved it by up to 0.3 eV (12%).", "adsorption_energy_eV": {"r²SCAN+rVV10": -0.49, "rev-vdW-DF2": -0.46, "RPBE-D3": -0.44}, "agreement": "The 3 functionals agree on the sign. They span 0.05 eV, or 10% of r²SCAN+rVV10's value.", "in_r²SCAN+rVV10": {"geometry": {"about": "A bond here is a distance within 0.4 Å of the sum of two covalent radii, or 0.3 Å with H.", "binding": "No atom of it is within bonding distance of the surface, and it has no ordinary hydrogen bond.", "pair_that_comes_nearest_to_a_bond_ang": {"adsorbate C to surface C": 3.27}, "height_of_its_lowest_N_over_the_outermost_C_ang": 3.21, "largest_move_in_the_slab_but_for_H_ang": {"C": 0.07}, "shortest_distance_to_its_periodic_images_ang": 7.97}, "parts_of_the_energy_eV": {"straining_the_slab": 0.0, "straining_the_adsorbate": 0.0, "joining_the_two_in_those_shapes": -0.49}, "rVV10's_term_within_the_whole_eV": -0.34, "bader_charges_e": {"net_on_the_adsorbate's_atoms": 0.0}, "dipole_of_the_free_adsorbate_debye": 2.27, "work_function_clean_and_covered_eV": [4.29, 4.28], "structure": {"about": "In Å, from the slab's nearest atom, with z along the outward normal.", "cell_ang": [[12.274, 0.0, 0.0], [-6.137, 10.629, 0.0], [0.0, 0.0, 28.0]], "adsorbate": ["C 2.45 0.05 3.35", "C 2.44 -1.34 3.33", "C 1.21 -1.99 3.27", "N 0.04 -1.36 3.24", "C 0.07 -0.03 3.26", "C 1.24 0.72 3.32", "H 3.39 0.60 3.39", "H 3.36 -1.91 3.34", "H 1.17 -3.08 3.24", "H -0.90 0.47 3.23", "H 1.19 1.80 3.34"], "nearest_atoms_of_the_slab": ["C 0.00 0.00 0.00", "C 1.23 -2.12 0.00", "C 1.23 2.12 0.02", "C 3.68 -2.12 0.02", "C 2.46 0.00 0.00", "C 0.00 -2.83 0.01", "C -1.23 -0.71 0.01", "C 0.00 1.42 0.01", "C 2.46 -2.83 0.01", "C 1.23 -0.71 0.00", "C -1.23 -2.12 0.02", "C 3.68 -0.71 0.01", "C 2.46 1.42 0.01", "C -2.45 0.00 0.03", "C 0.00 -4.25 0.03", "C -1.23 2.13 0.03", "C 2.46 -4.25 0.03", "C -2.45 1.42 0.03", "C 3.68 2.13 0.03", "C 1.23 -4.96 0.03", "C 1.23 3.54 0.03", "C 4.91 0.00 0.03", "C 4.91 -2.83 0.03", "C 4.91 1.42 0.03"]}}, "orbital_levels_from_the_vacuum_eV": {"about": "An empty level within 1.2 eV of the vacuum is left out.", "r²SCAN+rVV10": {"free_adsorbate": {"highest_filled": -6.22, "lowest_empty": -1.66}}}, "runs_below": "They are those on the slab with its adsorbate, and any that ran out of memory. The references' had like inputs, and are left out with their warnings. The first steps were stopped after six on purpose, which the DFT code can call a failure.", "run_times": ["relaxations with a learned potential, and not DFT (161 atoms): 37 s on one shared H100.", "search for poses with the learned potential PET-MAD-S 1.6.0 and D3 (161 atoms): 2,398 s on 16 vCPUs (AMD EPYC).", "r²SCAN+rVV10 first steps from several poses in the DFT code, 3 runs (161 atoms): 781 to 1,316 s each on 8 vCPUs (AMD EPYC).", "r²SCAN+rVV10 relaxation, 4 runs (161 atoms): 257 to 1,311 s each on 8 vCPUs (AMD EPYC, Intel Xeon).", "r²SCAN+rVV10 single point, 3 runs (161 atoms): 167 to 588 s each on 8 vCPUs (Intel Xeon).", "rev-vdW-DF2 and RPBE single points (161 atoms): 455 s on 8 vCPUs (Intel Xeon)."]}